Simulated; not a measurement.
{"formula": "BN", "space_group": "P6_3/mmc", "property": "point defect", "of": {"defect": "Fe on B's site"}, "method": {"name": "HSE06 supercell at one k-point, with the atoms relaxed from where r²SCAN+rVV10 left them after a search in PBEsol, and corrected for its size", "program": "VASP 6.6.1, with our DFT code for the band gap and the permittivities, and pydefect 0.10.1 for the correction", "known_error": "Twelve levels of V to Ni in five semiconductors, none an oxide or halide, lay 0.2 eV too near the valence band on average and up to 0.75; those tests had no relaxation in the hybrid. This method failed a later check on 3d metals on a host atom's site, though it would have passed without the cases in Ge. It missed 10 of 29 measured levels, and we allowed at most a fifth. With each missed one put at a band edge, it was off by 22% of the gap on average, and a guess of mid-gap by 22%. That leaves out 16 more, which it hadn't settled or hadn't been run for. Of the 14 in hosts other than Ge it missed 1, and was off by 9%, against that guess's 22%."}, "notes": ["Charges from +3 to −3 were calculated, in a supercell of 96 atoms whose images lie 9.9 Å apart. There, at one mean-value k-point, away from Γ, VASP relaxed 37 defect structures with PBEsol, and then, with r²SCAN+rVV10, the best at each charge that the defect held. A relaxation stops, often at its first step in the second functional, once it is predicted to gain under 4 meV more in the first or 8 meV in the second, and that gain is counted. One that runs out of steps may have up to 50 meV left. The size correction (after Kumagai and Oba) uses a static permittivity of 3.2 to 6.3 by axis.", "Only the nearest neighbours are listed, so longer bonds may be left out.", "The remaining notes are on the crystal's structure and ground state.", "The gap in r²SCAN+rVV10 is typically 20 to 30% too narrow, by our tests."], "caution": "Some of these results are doubtful; see the notes after them.", "structure": {"cell": {"a": 2.501, "c": 6.526}, "sites": [["B", "2c", "1/3", "2/3", 0.25], ["N", "2d", "1/3", "2/3", 0.75]], "relaxed_in": "r²SCAN+rVV10", "starting_structure": "a measured one from the Crystallography Open Database"}, "values": {"host_band_gap_eV": 5.52, "stable_charges": [1, 0, -1, -2], "transition_levels": [{"charges": "+1/0", "above_valence_band_eV": 0.62, "below_conduction_band_eV": 4.9}, {"charges": "0/-1", "above_valence_band_eV": 3.63, "below_conduction_band_eV": 1.89}, {"charges": "-1/-2", "above_valence_band_eV": 5.29, "below_conduction_band_eV": 0.23}], "capture_of_a_carrier": {"charge_before": -1, "captures": "hole", "zero_phonon_line_eV": 3.63, "relaxation_energy_eV": 0.45, "mean_phonon_energy_meV": 124, "huang_rhys_factor": null, "classical_barrier_to_nonradiative_capture_eV": 5.61, "emission_peak_if_radiative_eV": 3.18, "emission_width_at_300_K_eV": 0.56}}, "ground_state": {"method": "r²SCAN+rVV10", "program": "our DFT code", "energy_above_hull_meV_per_atom": 0, "magnetic_order": "none"}, "notes_on_the_results": {"notes": ["VASP then relaxed the perfect cell and six of the defect's structures in HSE06, on the same lattice but without dispersion forces. The perfect cell's atoms hardly moved. The valence-band top is the perfect cell's highest level, moved by r²SCAN's step from its k-point to the true top, and the gap of 5.5 eV is HSE06's by our DFT code.", "With r²SCAN+rVV10, VASP also ran the states that are stable or nearly so in a larger supercell, of 200 atoms whose images lie 12.5 Å apart, but not every run there finished and came to rest. So they all keep the first cell's energies.", "As the Fermi level rises through the gap, the defect's charge goes from +1 to 0, then −1, then −2. (+1/0) lies 0.62 eV above the valence-band top and 4.90 eV below the conduction-band bottom. (0/−1) lies 3.63 eV above the valence-band top and 1.89 eV below the conduction-band bottom. (−1/−2) lies 5.29 eV above the valence-band top and 0.23 eV below the conduction-band bottom.", "Counting from the valence-band top, the study from r²SCAN+rVV10's energies, in the same gap, has (+1/0) at 1.24 eV; (0/−1) at 3.73 eV; (−1/−2) at 4.92 eV.", "At a charge of −1, with four unpaired electrons and 92% of the atoms' spin on one Fe, it has 4 N at 1.88 to 2.16 Å, where B had 3 N at 1.44 Å, and lies 1.2 Å off the site. At a charge of −2, with three unpaired electrons and 91% of the atoms' spin on one Fe, it has 4 N at 1.93 to 2.08 Å and 3 B at 2.30 to 2.35 Å, where B had 3 N at 1.44 Å, and lies 1.4 Å off the site. At a charge of 0, with five unpaired electrons and 85% of the atoms' spin on one Fe, it has 4 N at 1.83 to 2.19 Å, where B had 3 N at 1.44 Å, and lies 1.0 Å off the site. At a charge of +1, with two unpaired electrons and 87% of the atoms' spin on one Fe, it has 3 N at 1.76 Å, where B had 3 N at 1.44 Å, and lies 1.0 Å off the site.", "The defect's own relaxation in HSE06 gained 0.02 eV at +2, 0.01 eV at +1, 0.01 eV at 0, 0.04 eV at −1, 0.02 eV at −2 and 0.03 eV at −3.", "At a charge of −1 the defect can capture a hole from the valence-band top, which frees 3.63 eV. The atoms then move, by 1.6 amu^½ Å in mass-weighted distance, and give 0.45 eV to phonons, so the emission peaks at 3.18 eV. Of that relaxation, 0.13 eV is the correction for the cell's size, mostly for the ions' polarisation beyond it. The motion and its forces are only those within the cell. By the forces that set off that motion, the phonons' mean energy is 124 meV, and so the Huang–Rhys factor is 3.6. That makes the band 0.56 eV wide at half its height in the cold, and 0.56 eV at 300 K. The two states' parabolas cross 5.6 eV up, which is the classical barrier to capture without light. Any error in HSE06's gap passes into these energies. Stiff modes rule the phonons' mean energy, and far softer ones the atoms' motion, so that Huang–Rhys factor can't be trusted. This isn't the light of a transition within Fe's own d or f shells, which wasn't calculated. In our one test, HSE06 put the emission of C in GaN 0.6 eV too low.", "At a charge of −2 at least one starting structure didn't settle, or rearranged the whole cell, and is left out. Where Fe has a partly filled d or f shell, its levels are less sure, since its starting structures and spins come from semilocal functionals, and a hybrid too can misplace such a shell. That near the conduction-band bottom, and at so high a charge, (−1/−2) may not lie in the gap at all, given the error of the correction for the cell's size.", "In r²SCAN another spin lay about as low at a charge of +1. The hybrid may not have been run with that spin, so such a charge may be more stable than it seems here.", "HSE06 often makes so wide a gap too narrow, by a few tenths of an eV or, in the widest, by over 2 eV, so levels may lie further from one edge or both than is given, and one just inside the true gap may be missed.", "The functionals r²SCAN+rVV10, HSE06 and DD-RSH-CAM agree that this defect can turn positive (a donor level) or negative (an acceptor level), but not on its charges: in r²SCAN+rVV10 and HSE06 it is stable at a charge of +1, 0, −1 and −2; in DD-RSH-CAM at +2, 0, −1 and −2. A level counts here however deep it is, and needn't dope the crystal. Of the levels that can be compared, (+1/0) differs most: r²SCAN+rVV10 and HSE06 put it 22% and 11% of the way up their gaps, and differ by 11% of the gap. These results aren't independent: each hybrid starts from r²SCAN+rVV10's structures and spins and tries no other charge, and r²SCAN+rVV10 takes HSE06's band edges.", "Across a series of dopants on B's site in this crystal, r²SCAN+rVV10, HSE06 and DD-RSH-CAM mostly agree on the trend of the levels that all three give as values. Among 12 dopants, 66 pairs of those levels have the same charges and lie at least 5% of the gap apart in some functional, and all three put 54 of these pairs in the same order. That leaves out any level that one of them doesn't settle, on which they may agree less. On whether a dopant can turn positive, negative, both or neither anywhere in the gap, they agree for 9 of the 9 whose stable charges all three give."]}, "run_times": {"this_property": ["Our DFT code, r²SCAN single point, 2 runs (4 atoms): 3 s (324 k-points) and 7 s (1,350 k-points) on 4 vCPUs.", "Our DFT code, r²SCAN single point with band energies, 4 runs (4 atoms): from 2 s (720 k-points, bands at 4 k-points) to 4 s (324 k-points, bands at 140 k-points) on 4 vCPUs, summing to 12 s.", "Our DFT code, HSE06 single point with band energies (4 atoms, 192 k-points, bands at 6 k-points): 12 s on 16 vCPUs (AMD EPYC).", "Our DFT code, r²SCAN DFPT Γ-point phonons, permittivity and Born charges with their ground state (4 atoms, 324 k-points, further k-points of its own for the field's response): 8 s on 4 vCPUs (Intel Xeon 6975P-C).", "pydefect, finite-size charge corrections, 50 runs: 2 to 4 s each on 4 vCPUs, summing to 2.0 min.", "Its runs, timed or not, include those on the perfect crystal, and the semilocal search for the defect's structures."]}}